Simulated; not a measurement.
{"formula": "CaGdNi2Al4", "space_group": "Amm2", "property": "magnetic ground state among collinear orders", "method": {"name": "r²SCAN", "program": "dft", "known_error": "On compounds whose moments are Gd's in our tests, it told rightly whether a magnet has a net moment or is an antiferromagnet in 74 of 88, and gave a net moment to 14 of the 68 antiferromagnets. Its competing phases and elements may have used any of our builds. Put on one zero, their energies agreed within 0.13 meV per atom in nine of ten, but about one magnetic run in fifty ended in another state."}, "notes": ["The moments are spins alone, and a site's is that within a sphere whose radius is about 0.4 of its atom's shortest bond.", "A label such as Ni1 counts that element's sites, in the structure's order.", "r²SCAN can choose the wrong magnetic order in a metal."], "caution": "Some of these results are doubtful; see the notes after them.", "values": {"magnetic_order": "ferromagnetic", "kind_of_order_is_decided_in_this_method": true, "net_moment_μB_per_formula_unit": 7.61, "magnetisation_T": 0.61, "site_moments_μB": {"Gd": 7.13, "Ni1": -0.05}, "spin_polarisation_at_fermi_level_percent": -5, "list_of_orders": [{"order": "parallel spins", "energy_meV_per_magnetic_atom": 0}, {"order": "spins opposed in half of the Gd–Gd pairs at 4.04 Å, 1/4 at 5.57 Å and none at 6.96 Å", "energy_meV_per_magnetic_atom": 9.7}, {"order": "spins opposed in none of the Gd–Gd pairs at 4.04 Å, none at 5.57 Å and all at 6.96 Å", "energy_meV_per_magnetic_atom": 11.7}, {"order": "spins opposed in all of the Gd–Gd pairs at 4.04 Å, half at 5.57 Å and none at 6.96 Å", "energy_meV_per_magnetic_atom": 13.8}]}, "structure": {"cell": {"a": 6.959, "b": 4.041, "c": 10.384}, "sites": [["Ca", "2a", 0, 0, 0], ["Gd", "2b", 0.5, 0, 0.1081], ["Ni", "2a", 0, 0, 0.271], ["Ni", "2b", 0.5, 0, 0.8359], ["Al", "4c", 0.1932, 0, 0.7224], ["Al", "4c", 0.3076, 0, 0.3866]], "relaxed_in": "r²SCAN", "starting_structure": "a calculated one from the Open Quantum Materials Database"}, "ground_state": {"method": "r²SCAN", "program": "dft", "energy_above_hull_meV_per_atom": 5}, "notes_on_the_results": {"notes": ["By their coarse meshes of k-points, the list's energies can be several meV off.", "The polarisation is averaged over about 0.1 eV, and is negative since it favours the minority spin.", "This is the lowest state found from seven collinear starts. The list's distances and energies, per Gd, are from rougher runs with fewer k-points, on the structure relaxed from parallel spins. With the two compared states relaxed and with the full k-points, the best other state (spins opposed in none of the pairs at 4.04 Å, none at 5.57 Å and all at 6.96 Å) lies 11.4 meV per Gd higher. The list leaves out further states, from +16.7 up."]}}